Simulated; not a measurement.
{"formula": "BaZn2Hf2O7", "space_group": "I4/mmm", "property": "effective masses", "method": {"name": "r²SCAN without spin–orbit coupling or phonons, as the bare bands' conductivity masses, averaged over each edge's carriers at 300 K", "program": "The DFT code and BoltzTraP2 26.3.1", "known_error": "In our tests against HSE06 with spin–orbit coupling, r²SCAN's mean masses were 8% off for the electrons of 12 semiconductors and 13% off for the holes of nine, which were mostly too light."}, "notes": ["A carrier's mass is the harmonic mean over directions.", "The distance to the next band is the least at one k-point, among the states within 0.1 eV of the edge.", "Coordinates of k are in the reciprocal axes of the conventional cell.", "The remaining notes are on the crystal's structure and ground state.", "The gap in r²SCAN is typically 20 to 30% too narrow, by our tests."], "structure": {"cell": {"a": 4.169, "c": 17.58}, "sites": [["Ba", "2a", 0, 0, 0], ["Zn", "4d", 0, 0.5, 0.25], ["Hf", "4e", 0, 0, 0.3831], ["O", "2b", 0, 0, 0.5], ["O", "4e", 0, 0, 0.2627], ["O", "8g", 0, 0.5, 0.1194]], "relaxed_in": "r²SCAN", "starting_structure": "a calculated one from the Alexandria database"}, "values": {"electron_mass_mₑ": 0.46, "electron_masses_by_direction_mₑ": {"in the ab plane": 0.43, "along c": 0.53}, "electron_density_of_states_mass_mₑ": 0.45, "effective_density_of_conduction_states_at_300_K_per_cm3": 7.5e+18, "conduction_bottom_at": "Γ", "distance_to_the_next_conduction_band_eV": 0.52, "hole_mass_mₑ": 1.3, "hole_masses_by_direction_mₑ": {"in the ab plane": 0.87, "along c": 20}, "hole_density_of_states_mass_mₑ": 3.3, "effective_density_of_valence_states_at_300_K_per_cm3": 1.5e+20, "valence_top_at": "zone-boundary point k = (0.5, 0.5, 0)", "distance_to_the_next_valence_band_eV": 0.0}, "ground_state": {"method": "r²SCAN", "program": "dft", "energy_above_hull_meV_per_atom": 95, "magnetic_order": "none"}, "notes_on_the_results": {"notes": ["The remaining notes are on the crystal's structure and ground state.", "The crystal's relaxation began in space group Immm with 12 atoms in the primitive cell, and ended within 0.03 Å of the higher symmetry of space group I4/mmm."]}, "run_times": {"this_property": ["r²SCAN single point with band energies, 2 runs (12 atoms, 64 k-points): 15 s (bands at 48 k-points) and 17 s (bands at 73 k-points) on 4 vCPUs (AMD EPYC).", "r²SCAN single point with band energies, 4 runs (12 atoms, 64 k-points): from 11 s (bands at 210 k-points) to 15 s (bands at 320 k-points) on 16 vCPUs (AMD EPYC), summing to 52 s.", "BoltzTraP2, band interpolation and Boltzmann transport (12 atoms, 6 bands, 546 irreducible k-points): 35 s on 4 vCPUs (AMD EPYC).", "Together these used 18 vCPU-minutes."]}}